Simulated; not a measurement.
{"property": "binding energies and charge levels of a defect pair", "host": "silicon", "formula": "Si", "space_group": "Fd-3m", "defect": "P on a site of Si next to Sb on a site of Si", "symbol": "P_Si–Sb_Si", "method": "The defects' values and the gaps are calculated by DFT, and not measured. The main ones are the hybrid HSE06's, with r²SCAN's beside them where those were obtained. The program is the DFT code, a plane-wave PAW code, at 420 eV, with one mean-value k-point in each supercell. In every functional the cell is held at r²SCAN's lattice, and the host's sites and the distances between them are r²SCAN's. At each charge r²SCAN relaxed many starts in the small cell (sites, bonds made or broken, spins and random moves), and the best of those in the main cell. HSE06 then relaxed the best few at the charges that might be stable, with further starts where a carrier might settle on one atom. In the main cell the lowest states' energies add r²SCAN's change from that k-point to a 2×2×2 mesh. Charged cells have Kumagai and Oba's correction (Phys. Rev. B 89, 195205), by our own code, with the static permittivity. Band edges are the perfect crystal's in the same functional, a hybrid's from a coarse mesh plus r²SCAN's change to a fine one, and they aren't shifted to the measured gap. As a check of the size, r²SCAN's lowest structures were relaxed again in the large cell. There is no spin–orbit coupling, dispersion term or vibrational energy. Each run's spin is collinear and fixed. Open shells with no net spin were tried only on dangling bonds in a covalent crystal, or where some moments had turned over by themselves. Holes on separate anions were mostly tried only with parallel spins, so their net spin is undecided.", "known_error": "Against 60 measured levels of pairs, most of them in Si and none a deep one in an oxide, this method's HSE06 missed by 0.09 eV on average and by at most 0.42, so close levels or spins may be in the wrong order, and 14 of the 60 came out metastable or at or beyond a band's edge. Against 18 measured binding energies HSE06 missed by 0.21 eV on average and by at most 0.74, nearly always binding too strongly. Other functionals' values weren't checked against measurements. Levels in wide-gap oxides and nitrides are probably less sure, since they move with the share of exact exchange. The large cell moved about 95% of r²SCAN's levels and bindings by 0.09 eV or less, though it tends to move a layered host's further. Searching 61 defects again, with three times the random moves, found a lower state in HSE06 for 5 of them, by 0.2 to 0.5 eV, and at 7 of 183 stable charges.", "definitions": "The two parts are nearest neighbours of their kinds of site, and an interstitial lies beside its partner or on an atom beside it. A binding energy is the separate parts' energy less the pair's, so it's positive where they attract. At a fixed charge the parts share it in the cheapest way that their counted states allow, which may leave a hole (h⁺) or an electron (e⁻) to the crystal. At a given Fermi level each has its own stable charge, and electrons come and go at that level. A neutral defect is the lowest of its neutral state and its charged ones with their carriers given to the crystal, at the band's edge or self-trapped. Each charge has the lowest sites, shape and spin that were found for it, so a level may join states on unlike sites. Levels are thermodynamic. Stable charges, structures and unlabelled values are HSE06's. A level at or just beyond an edge is of a localised state, and may lie inside the real gap, above all where HSE06's is too narrow. Another functional's values are for the same charges, from its own valence band, and may lie outside its own gap. They're left out where no such state was obtained in it, or its lowest isn't counted. A state isn't counted if a carrier has over 30% of its weight spread on the far half of the atoms, so shallow, hydrogen-like levels are missing, and such a donor or acceptor shows as charged across the gap. Nor is one in which the host breaks down at an extreme charge, by joining its anions with more holes than the parts bring or by further atoms leaving their sites, though most that have a milder charge's shape do count, as do most pairs with v_O at +2. Such states weren't searched in full. A state's energy is its cell's less the perfect cell's, with its electrons exchanged at the valence band's top and no reservoir for its atoms. Its nearest atoms are in Å from its middle. An atom's moment is the spin in its share of the cell, which can be a neighbour's dangling bond's. A small v is a vacancy.", "notes_with_values_in_HSE06_unless_they_name_another_method": [], "band_gap_eV": {"HSE06": 1.14, "r2SCAN": 0.77}, "binding_energies": {"at_fixed_charge": [{"reaction": "P_Si(+1) + Sb_Si(+1) → P_Si–Sb_Si(+2)", "binding_eV": {"HSE06": -0.58, "r2SCAN": -0.56, "r2SCAN_in_the_large_cell": -0.56}}, {"reaction": "P_Si(+1) + Sb_Si(+1) + e⁻ → P_Si–Sb_Si(+1)", "binding_eV": {"HSE06": -0.17}}, {"reaction": "P_Si(+1) + Sb_Si(+1) + 2 e⁻ → P_Si–Sb_Si(0)", "binding_eV": {"HSE06": 0.21}}], "by_fermi_level_in_HSE06": [{"fermi_level": "the valence band's top", "reaction": "P_Si(+1) + Sb_Si(+1) → P_Si–Sb_Si(+2)", "binding_eV": {"HSE06": -0.58}}, {"fermi_level": "mid-gap", "reaction": "P_Si(+1) + Sb_Si(+1) → P_Si–Sb_Si(+2)", "binding_eV": {"HSE06": -0.58}}, {"fermi_level": "the conduction band's bottom", "reaction": "P_Si(+1) + Sb_Si(+1) + 2 e⁻ → P_Si–Sb_Si(0)", "binding_eV": {"HSE06": 0.21}}], "between_neutral_defects_in_HSE06": {"binding_eV": {"HSE06": 0.21}, "with_their_carriers_in_the_crystal": ["P_Si(+1)", "Sb_Si(+1)"]}, "further_apart_in_r2SCAN": {"charge": 2, "about": "Some pairings beyond nearest neighbours, on the nearest pair's kinds of site, each relaxed once at its spin, with no search. A negative energy means that it's bound more strongly.", "pairings": [{"sites_apart_Å": 3.85, "energy_above_the_nearest_pair_eV": {"r2SCAN": -0.26}}, {"sites_apart_Å": 4.52, "energy_above_the_nearest_pair_eV": {"r2SCAN": -0.29}}, {"sites_apart_Å": 5.45, "energy_above_the_nearest_pair_eV": {"r2SCAN": -0.34}}]}}, "stable_charges_in_HSE06": [2, 1, 0], "charge_transition_levels": [{"transition": "(+2/+1)", "above_valence_band_eV": {"HSE06": 0.72, "r2SCAN": 0.41, "r2SCAN_in_the_large_cell": 0.4}, "below_conduction_band_in_HSE06_eV": 0.42}, {"transition": "(+1/0)", "above_valence_band_eV": {"HSE06": 0.77, "r2SCAN": 0.59, "r2SCAN_in_the_large_cell": 0.59}, "below_conduction_band_in_HSE06_eV": 0.38}], "parts_alone": {"P_Si": {"stable_charges_in_HSE06": [1], "charge_transition_levels": []}, "Sb_Si": {"stable_charges_in_HSE06": [1], "charge_transition_levels": []}}, "states": [{"method": "HSE06", "charge": 2, "stable_for_fermi_levels_eV": [0.0, 0.72], "net_spin_μB": 0, "structure": "One P lies on a 4-fold site of Si, with 3 Si at 2.34 Å and 1 Sb at 2.54 Å. One Sb lies on a 4-fold site of Si, with 1 P at 2.54 Å and 3 Si at 2.57 Å. Those two atoms are 2.54 Å apart.", "energy_eV": {"HSE06": -5972.284}, "of_which_Kumagai_Oba_correction_eV": 0.517, "nearest_atoms": ["P -0.74 -0.74 -0.73", "Sb 0.74 0.74 0.73", "Si -2.03 -2.03 0.72", "Si 0.72 -2.03 -2.03", "Si -2.03 0.72 -2.03", "Si 2.20 -0.78 2.20", "Si -0.78 2.20 2.20", "Si 2.21 2.21 -0.78"]}, {"method": "HSE06, with r²SCAN's change to the finer mesh in its energy", "charge": 1, "stable_for_fermi_levels_eV": [0.72, 0.77], "net_spin_μB": 1, "structure": "One P lies 0.31 Å from a 4-fold site of Si, with 3 Si at 2.29 to 2.30 Å and 1 Sb at 2.72 Å. One Sb lies on a 4-fold site of Si, with 3 Si at 2.55 to 2.56 Å and 1 P at 2.72 Å. Those two atoms are 2.72 Å apart. Its largest moments, in μB, are 0.22 on P and 0.20 on Sb.", "energy_eV": {"HSE06": -5971.56}, "of_which_Kumagai_Oba_correction_eV": 0.159, "nearest_atoms": ["P -0.78 -0.77 -0.80", "Sb 0.78 0.77 0.80", "Si -2.01 0.72 -2.02", "Si 0.72 -2.01 -2.02", "Si -2.00 -2.00 0.72", "Si 2.26 -0.70 2.26", "Si -0.70 2.26 2.25", "Si 2.24 2.24 -0.70"]}, {"method": "HSE06, with r²SCAN's change to the finer mesh in its energy", "charge": 0, "stable_for_fermi_levels_eV": [0.77, 1.14], "net_spin_μB": 0, "structure": "One P lies between the sites, with 3 Si at 2.26 to 2.27 Å. One Sb lies on a 4-fold site of Si, with 3 Si at 2.55 to 2.56 Å and 1 P at 3.27 Å. A 4-fold site of Si is empty, 1.13 Å from the P and 2.14 Å from the Sb. Those two atoms are 3.27 Å apart.", "energy_eV": {"HSE06": -5970.791}, "of_which_Kumagai_Oba_correction_eV": 0, "nearest_atoms": ["P -0.84 0.86 0.84", "Sb 1.03 -1.05 -1.03", "Si -1.61 1.62 -1.15", "Si 1.15 1.61 1.61", "Si -1.61 -1.14 1.61", "Si -0.22 -2.62 -2.62", "Si 2.62 -2.62 0.22", "Si 2.61 0.22 -2.61", "Si -0.20 2.97 2.97", "Si -2.97 2.97 0.20", "Si -2.97 0.20 2.97"]}], "search": {"charges_tried": [-2, -1, 0, 1, 2, 3, 4], "r2SCAN_relaxations_in_the_small_cell": 270, "r2SCAN_relaxations_in_the_main_cell": 20, "HSE06_relaxations": 7}, "host_crystal": {"lattice": "relaxed in r²SCAN", "primitive_cell_Å": ["0.0000 2.7221 -2.7221", "-2.7221 -2.7221 0.0000", "0.0000 2.7221 2.7221"], "atoms_Å": ["Si -2.0415 0.6805 -2.0416", "Si -0.6805 2.0416 2.0416"], "static_permittivity_in_r2SCAN_xx_yy_zz": [11.7, 11.7, 11.7], "supercells": {"small": {"atoms": 64, "nearest_image_Å": 10.9}, "main": {"atoms": 216, "nearest_image_Å": 16.3, "matrix": [[-3, -6, -3], [-3, 0, 3], [-3, 0, -3]], "k_point": [0.23, -0.23, -0.25]}, "large": {"atoms": 512, "nearest_image_Å": 21.8}}}, "run_times": ["search of many r²SCAN relaxations, four at a time, in the small cell, 11 runs (64 atoms): 256 to 1,159 s each on 16 vCPUs (AMD EPYC).", "r²SCAN relaxation, in the main cell, 24 runs: 70 to 411 s each on 8 vCPUs (AMD EPYC).", "HSE06 band edges, in the primitive cell (2 atoms): 7 s on 32 vCPUs (AMD EPYC).", "r²SCAN band edges, in the primitive cell, 2 runs (2 atoms): 6 to 14 s each on 32 vCPUs (AMD EPYC).", "HSE06 relaxation, in the main cell, 8 runs: 7 to 21 s each on one H100.", "r²SCAN single point, in the main cell on 2×2×2 k-points, 11 runs: 87 to 367 s each on 16 vCPUs (AMD EPYC, Intel Xeon).", "r²SCAN single point, in the main cell, 3 runs: 69 to 149 s each on 8 vCPUs (AMD EPYC).", "r²SCAN relaxation, in the large cell: 113 s on 32 vCPUs (AMD EPYC).", "r²SCAN relaxation, in the large cell, 3 runs: 8 to 16 s each on one H100."]}